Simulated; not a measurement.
{"title": "PH₃(g) → PH₂* + H*, at two bonded surface atoms (bare Ga and bare As) on GaAs(110), strained by +3.0% in its plane", "sort": "dissociative adsorption", "process": "epitaxy on GaAs from the vapour, or its doping, pretreatment or contamination", "equation": "PH₃(g) → PH₂* + H*", "surface": "GaAs(110), strained by +3.0% in its plane: unreconstructed, and the face of cleavage rather than the usual one of growth. It is clean. The site is two bonded surface atoms (Ga and As), which are bare. In the equation, * marks a group on the surface.", "molecules": ["phosphine"], "series": [{"series": "dissociative adsorption, as the strain changes (reaction: PH₃(g) → PH₂* + H*; crystal: GaAs; face: (110); cover of the other sites: none; at two bonded surface atoms (bare Ga and bare As))", "what_changes": "the strain", "here": "strained by +3.0% in its plane"}, {"series": "dissociative adsorption, as the reaction changes (crystal: GaAs; face: (110); cover of the other sites: none; strain: strained by +3.0% in its plane; at two bonded surface atoms (bare Ga and bare As))", "what_changes": "the reaction", "here": "PH₃(g) → PH₂* + H*"}], "method": {"slab": "The slab has 5 atomic layers, and was built, before its strain, at the bulk's r²SCAN+rVV10 lattice constants. Its lowest layer is held, as is the underside's ending of H. The top's reconstruction and cover were chosen, and weren't tested against others. For this record DFT relaxed all but the 24 held atoms of the slab's 72 (Ga₃₀As₃₀H₁₂), in a periodic cell of 12.34 by 11.63 Å at 90° (1.44 nm²) that is 25 Å high.", "dft": "Plane-wave PAW DFT in our DFT code, with a cutoff of 510 eV (around which the plane waves fade out), a 2×2 mesh of k-points shifted from Γ by 0.5 and 0.5 of a step, Gaussian smearing of 0.02 eV and a dipole correction. Each gas is one molecule in a box, at the same cutoff. Structures were converged on r²SCAN+rVV10's own forces, to 0.03 eV/Å unless a doubt says otherwise, by our optimiser, in which a learned potential only chooses the next point. Each energy is then a single point with a search for lower electronic states, magnetic ones included. The values in HSE06-D3(BJ), rev-vdW-DF2, RPBE and ωB97M-V are such single points on r²SCAN+rVV10's structures, and not those methods' own minima or saddles. RPBE has no dispersion term, so can put a state that dispersion binds, as it does a large adsorbed molecule, far too high. The values on a finer k-mesh are single points on the same structures. VASP 6.6.1 repeated r²SCAN+rVV10's single points, with its own PAW datasets and a cutoff of 600 eV.", "search": "Paths were searched with the potential PET-MAD (PET-MAD-S 1.6, learned from r²SCAN without spin), with D3(BJ) added. From 2 choices of reacting atoms it relaxed 106 poses with the bonds half made, tried to climb from 16 of them to saddles, and drove the bonds from 10 other starts, and found 16 paths, repeats included. The choices were of these sorts: PH₂ goes to the Ga atom and H to the As atom; PH₂ goes to the As atom and H to the Ga atom. 3 of the lowest paths were then tried in DFT. The record gives one that runs downhill from the gas if there is one, and otherwise the lowest, preferring those without side reactions. Each saddle has a negative curvature in DFT, and was followed down on both sides. A lower path, or another reaction altogether, may exist. Any barrier between the gas and the path's start wasn't searched for in DFT.", "zero_point_terms": "They are harmonic, from the vibrations of 10 atoms at and around the reacting bonds, with all the others held. Each is for r²SCAN+rVV10's own states, and needn't suit a method whose value is between others.", "warnings": "The optimiser's points go through the program's interface for dynamics, which can warn of a trajectory's energy whenever the search jumps to an unrelated structure. A real change of electronic state at a given structure shows against its single point, and is then listed as a doubt."}, "known_errors": ["This sort of step missed our check against measurements. Against 3 measured activation energies of hydrides' and HCl's sticking on Si(001) and Ge(001), with zero-point terms added and the lowest of our mechanisms for each, r²SCAN+rVV10 was off by 0.33 eV on average (98% of their mean size), and too low in each. On the same structures the error was 0.26 eV (77%) in HSE06-D3(BJ), 0.21 eV (62%) in rev-vdW-DF2, 0.19 eV (57%) in RPBE. An apparent activation energy of sticking is only a rough measure of the saddle's energy from the gas.", "In 94 random steps of this kind, a second search with two to four times the tries found a path more than 0.1 eV lower, or one with no barrier, in 6, where barriers averaged 1.0 eV. Six slower ones hadn't ended, and neither search can find a mechanism that wasn't among its routes.", "On our structures, mostly of non-metals, VASP's single points repeated 133 of r²SCAN+rVV10's barriers to 0.008 eV on average (1% of their mean size), and 159 reaction energies to 0.012 eV (1%). A finer k-mesh moved such values by under 0.01 eV on average (under 1%), and by 0.17 eV at most.", "Energies are electronic ones, extrapolated to no smearing, with no zero-point, thermal or entropy terms and no spin–orbit coupling. They hold for this slab and coverage, and the slab's size wasn't varied for this case."], "reacting_bonds": {"site_and_mechanism": "PH₂ goes to the Ga atom and H to the As atom", "bonds_to_form": ["P73–Ga5", "H74–As2"], "bonds_to_break": ["P73–H74"]}, "outcome": "One saddle was found on the path.", "values": [{"quantity": "barrier", "definition": "The energy of the saddle less that of the path's start.", "eV": {"r²SCAN+rVV10": 1.28, "HSE06-D3(BJ)": 1.34, "rev-vdW-DF2": 1.26, "RPBE": 1.25, "ωB97M-V": 1.58, "r²SCAN+rVV10 on a finer k-mesh": 1.27, "r²SCAN+rVV10 in VASP": 1.28}, "agreement": "The slab's 4 methods with dispersion span 0.32 eV, or 25% of r²SCAN+rVV10's value.", "zero_point_term_to_add_eV": {"r²SCAN+rVV10": -0.11}}, {"quantity": "saddle's energy from the gas", "definition": "The energy of the saddle less that of the reactants apart. It's negative where the saddle lies below the gas's level.", "eV": {"r²SCAN+rVV10": 0.45, "HSE06-D3(BJ)": 0.38, "rev-vdW-DF2": 0.6, "RPBE": 1.04, "ωB97M-V": 0.8, "r²SCAN+rVV10 on a finer k-mesh": 0.45, "r²SCAN+rVV10 in VASP": 0.45}, "agreement": "The slab's 4 methods with dispersion agree on the sign, and span 0.42 eV, or 93% of r²SCAN+rVV10's value. RPBE, without dispersion, has the same sign as r²SCAN+rVV10.", "zero_point_term_to_add_eV": {"r²SCAN+rVV10": -0.04}}, {"quantity": "reverse barrier", "definition": "The energy of the saddle less that of the path's end.", "eV": {"r²SCAN+rVV10": 1.09, "HSE06-D3(BJ)": 1.16, "rev-vdW-DF2": 1.08, "RPBE": 1.1, "ωB97M-V": 1.44, "r²SCAN+rVV10 on a finer k-mesh": 1.09, "r²SCAN+rVV10 in VASP": 1.09}, "agreement": "The slab's 4 methods with dispersion span 0.36 eV, or 33% of r²SCAN+rVV10's value.", "zero_point_term_to_add_eV": {"r²SCAN+rVV10": -0.06}}, {"quantity": "adsorption energy", "definition": "The energy of the path's start less that of the reactants apart. It's negative where the gas binds, before it reacts. Only places near the reacting sites were searched.", "eV": {"r²SCAN+rVV10": -0.83, "HSE06-D3(BJ)": -0.96, "rev-vdW-DF2": -0.66, "RPBE": -0.21, "ωB97M-V": -0.78, "r²SCAN+rVV10 on a finer k-mesh": -0.83, "r²SCAN+rVV10 in VASP": -0.83}, "agreement": "The slab's 4 methods with dispersion agree on the sign, and span 0.30 eV, or 36% of r²SCAN+rVV10's value. RPBE, without dispersion, has the same sign as r²SCAN+rVV10.", "zero_point_term_to_add_eV": {"r²SCAN+rVV10": 0.07}}, {"quantity": "reaction energy", "definition": "The energy of the path's end less that of the reactants apart. It's negative where the step releases energy. The product is the minimum in which this path ends, and may not be the lowest.", "eV": {"r²SCAN+rVV10": -0.64, "HSE06-D3(BJ)": -0.78, "rev-vdW-DF2": -0.48, "RPBE": -0.06, "ωB97M-V": -0.64, "r²SCAN+rVV10 on a finer k-mesh": -0.64, "r²SCAN+rVV10 in VASP": -0.64}, "agreement": "The slab's 4 methods with dispersion agree on the sign, and span 0.30 eV, or 47% of r²SCAN+rVV10's value. RPBE, without dispersion, has the same sign as r²SCAN+rVV10.", "zero_point_term_to_add_eV": {"r²SCAN+rVV10": 0.03}}], "rate_constants": {"about": "log₁₀ of rates in s⁻¹ over one saddle at one site, by harmonic transition-state theory. Each takes its method's energies, and r²SCAN+rVV10's quantum vibrations of the atoms that the zero-point terms cover, with those under 50 cm⁻¹ raised to that. The spread is that of the methods with dispersion. It isn't the whole error, since tunnelling, other paths, anharmonic motion and the other atoms' entropy are left out. None is given where a barrier is too low for the theory, or from a molecule that the method binds by under 3kT. They haven't been checked against measurements, and aren't rates of growth or etching.", "tables": [{"of": "From the gas over the saddle. It's for a free site and an ideal gas at 1 Torr, and holds while adsorbed molecules mostly desorb again. None is given where they would mostly fill the site.", "rates": [{"celsius": 400, "log10_per_second": {"r²SCAN+rVV10": -1.0, "HSE06-D3(BJ)": -0.5, "rev-vdW-DF2": -2.1, "RPBE": -5.4, "ωB97M-V": -3.6}, "spread_in_decades": 3.1}, {"celsius": 550, "log10_per_second": {"r²SCAN+rVV10": -0.4, "HSE06-D3(BJ)": 0.1, "rev-vdW-DF2": -1.2, "RPBE": -4.0, "ωB97M-V": -2.5}, "spread_in_decades": 2.6}, {"celsius": 700, "log10_per_second": {"r²SCAN+rVV10": 0.2, "HSE06-D3(BJ)": 0.5, "rev-vdW-DF2": -0.6, "RPBE": -2.9, "ωB97M-V": -1.6}, "spread_in_decades": 2.1}]}, {"of": "From the path's start over the saddle. The molecule can desorb instead, so this doesn't rank gases by how readily they react.", "rates": [{"celsius": 400, "log10_per_second": {"r²SCAN+rVV10": 3.5, "HSE06-D3(BJ)": 3.0, "rev-vdW-DF2": 3.6, "RPBE": null, "ωB97M-V": 1.2}, "spread_in_decades": 2.4}, {"celsius": 550, "log10_per_second": {"r²SCAN+rVV10": 5.1, "HSE06-D3(BJ)": 4.7, "rev-vdW-DF2": 5.2, "RPBE": null, "ωB97M-V": 3.3}, "spread_in_decades": 1.9}, {"celsius": 700, "log10_per_second": {"r²SCAN+rVV10": 6.2, "HSE06-D3(BJ)": 5.9, "rev-vdW-DF2": 6.3, "RPBE": null, "ωB97M-V": 4.7}, "spread_in_decades": 1.6}]}, {"of": "Backwards from the path's end over the saddle.", "rates": [{"celsius": 400, "log10_per_second": {"r²SCAN+rVV10": 4.6, "HSE06-D3(BJ)": 4.1, "rev-vdW-DF2": 4.8, "RPBE": 4.6, "ωB97M-V": 2.1}, "spread_in_decades": 2.7}, {"celsius": 550, "log10_per_second": {"r²SCAN+rVV10": 6.1, "HSE06-D3(BJ)": 5.6, "rev-vdW-DF2": 6.2, "RPBE": 6.0, "ωB97M-V": 4.0}, "spread_in_decades": 2.2}, {"celsius": 700, "log10_per_second": {"r²SCAN+rVV10": 7.1, "HSE06-D3(BJ)": 6.7, "rev-vdW-DF2": 7.1, "RPBE": 7.0, "ωB97M-V": 5.3}, "spread_in_decades": 1.8}]}]}, "states": {"about": "All of these are r²SCAN+rVV10's, unless a key names another method. An atom's number is its place in the cell, and a bonded neighbour is any atom within about 1.3 times the sum of the covalent radii, which at a saddle can be a mere contact. Energies count from the surface before the step, with any arriving gas far away. An imaginary wavenumber is from DFT's curvature along a direction that the optimiser's model gave, so its size is a lower limit. Stiff vibrations are the harmonic ones above 1300 cm⁻¹, of the atoms around the reacting bonds alone. A slab's gap and edges are those of the whole thin slab at its k-points, surface states and underside included, so they aren't the material's own. Those points omit Γ, so they can overstate even the slab's gap, and serve only to compare states. Where a molecule has no bound empty level, its LUMO is a state of its box. The dipole is the whole cell's, and is positive where its positive end is on top.", "in_order": [{"state": "the surface before the step", "is": "a minimum", "bonded_neighbours_Å": {"As2": "Ga5 2.45, Ga4 2.45, Ga14 2.47", "Ga5": "As17 2.43, As2 2.45, As3 2.45"}, "bader_charges_e": {"As2": -0.62, "Ga5": 0.67}, "gap_eV": {"r²SCAN+rVV10": 1.76, "HSE06-D3(BJ)": 2.14}, "band_edges_from_the_vacuum_eV": {"r²SCAN+rVV10": {"highest_filled": -5.54, "lowest_empty": -3.78}, "HSE06-D3(BJ)": {"highest_filled": -5.71, "lowest_empty": -3.57}}, "dipole_e_Å": -0.15}, {"state": "the arriving gas", "is": "a molecule of PH₃", "lengths_Å": {"P73–H74": 1.42}, "stiff_vibrations_per_cm": [2395, 2403, 2405], "bonded_neighbours_Å": {"P73": "H74 1.42, H75 1.42, H76 1.42", "H74": "P73 1.42"}, "bader_charges_e": {"P73": 1.52, "H74": -0.51}, "homo_lumo_gap_eV": {"r²SCAN+rVV10": 6.77, "HSE06-D3(BJ)": 6.92}}, {"state": "the path's start", "is": "a minimum", "energy_eV": -0.83, "lengths_Å": {"P73–Ga5": 2.49, "H74–As2": 3.89, "P73–H74": 1.41}, "stiff_vibrations_per_cm": [2402, 2450, 2467], "bonded_neighbours_Å": {"As2": "Ga4 2.44, Ga14 2.46, Ga5 2.49", "Ga5": "As17 2.45, As3 2.49, As2 2.49, P73 2.49", "P73": "H76 1.41, H74 1.41, H75 1.41, Ga5 2.49", "H74": "P73 1.41"}, "bader_charges_e": {"As2": -0.66, "Ga5": 0.71, "P73": 1.6, "H74": -0.49, "sum over the atoms from the gas": 0.14}, "gap_eV": {"r²SCAN+rVV10": 1.79, "HSE06-D3(BJ)": 2.18}, "dipole_e_Å": 0.28}, {"state": "the saddle", "is": "a saddle", "energy_eV": 0.45, "lengths_Å": {"P73–Ga5": 2.37, "H74–As2": 1.77, "P73–H74": 1.79}, "angles_deg": {"H74–P73–Ga5": 80, "P73–H74–As2": 120}, "imaginary_wavenumber_per_cm": 877, "stiff_vibrations_per_cm": [2352, 2427], "bonded_neighbours_Å": {"As2": "H74 1.77, Ga4 2.44, Ga14 2.46, Ga5 2.55", "Ga5": "P73 2.37, As17 2.42, As3 2.47, As2 2.55", "P73": "H75 1.41, H76 1.42, H74 1.79, Ga5 2.37", "H74": "As2 1.77, P73 1.79"}, "bader_charges_e": {"As2": -0.61, "Ga5": 0.75, "P73": 0.82, "H74": 0.02, "sum over the atoms from the gas": -0.14}, "gap_eV": {"r²SCAN+rVV10": 1.81, "HSE06-D3(BJ)": 2.2}, "dipole_e_Å": 0.0}, {"state": "the path's end", "is": "a minimum", "energy_eV": -0.64, "lengths_Å": {"P73–Ga5": 2.33, "H74–As2": 1.51, "P73–H74": 4.02}, "stiff_vibrations_per_cm": [2185, 2352, 2364], "bonded_neighbours_Å": {"As2": "H74 1.51, Ga4 2.47, Ga14 2.47, Ga5 2.61", "Ga5": "P73 2.33, As3 2.48, As17 2.48, As2 2.61", "P73": "H75 1.42, H76 1.42, Ga5 2.33", "H74": "As2 1.51"}, "bader_charges_e": {"As2": -0.29, "Ga5": 0.76, "P73": 0.71, "H74": -0.21, "sum over the atoms from the gas": -0.49}, "gap_eV": {"r²SCAN+rVV10": 1.79, "HSE06-D3(BJ)": 2.19}, "dipole_e_Å": -0.25}]}, "structures": {"about": "Positions in Å of the reacting groups and the atoms that hold them, with the vacuum along +z. The slab is periodic in its plane, so two bonded atoms may be printed a cell apart. The minima and saddles are r²SCAN+rVV10's.", "the path's start": "As2 4.11 1.25 15.31; As3 8.24 1.24 15.31; Ga4 2.06 2.41 14.66; Ga5 6.18 2.56 14.87; Ga14 4.11 -0.04 13.23; As17 6.17 4.31 13.15; P73 6.24 3.93 16.94; H74 5.90 3.26 18.12; H75 5.40 5.06 17.02; H76 7.47 4.50 17.32", "the saddle": "As2 4.12 1.40 15.04; As3 8.24 1.25 15.31; Ga4 1.96 2.47 14.62; Ga5 6.29 2.73 14.96; Ga14 4.11 -0.18 13.16; As17 6.19 4.35 13.15; P73 5.52 3.15 17.16; H74 4.53 1.72 16.73; H75 4.56 4.18 17.03; H76 6.37 3.73 18.14", "the path's end": "As2 4.14 1.51 14.96; As3 8.26 1.21 15.34; Ga4 1.89 2.49 14.65; Ga5 6.38 2.82 15.21; Ga14 4.12 -0.12 13.10; As17 6.19 4.27 13.20; P73 6.10 3.80 17.31; H74 3.94 0.61 16.17; H75 5.23 4.82 16.83; H76 7.25 4.63 17.16"}, "run_times": ["relaxations with the learned potential PET-MAD and D3(BJ) (72 atoms): 28 s on 8 vCPUs (AMD EPYC).", "search for the step's paths with the learned potential PET-MAD and D3(BJ) (76 atoms): 1,390 s on 16 vCPUs (Intel Xeon).", "r²SCAN+rVV10 relaxation in our DFT code, with the learned potential PET-MAD choosing the steps, 2 runs (72 to 76 atoms): 85 to 134 s each on 16 vCPUs (AMD EPYC, Intel Xeon).", "r²SCAN+rVV10 single point in our DFT code, with a search for lower electronic states, 5 runs (72 to 76 atoms): 117 to 438 s each on 16 vCPUs (AMD EPYC, Intel Xeon, Intel Xeon 6975P-C).", "r²SCAN+rVV10 relaxation of a molecule in our DFT code, with the learned potential PET-MAD choosing the steps, 2 runs (4 atoms): 12 to 22 s each on 8 vCPUs (AMD EPYC).", "r²SCAN+rVV10 single point of a molecule in our DFT code, with a search for lower electronic states, 2 runs (4 atoms): 15 to 16 s each on 8 vCPUs (AMD EPYC).", "r²SCAN+rVV10 search for saddles and their ends in our DFT code, with the learned potential PET-MAD choosing the steps (76 atoms): 887 s on 16 vCPUs (AMD EPYC).", "rev-vdW-DF2 single point of a molecule in our DFT code, with a search for lower electronic states (4 atoms): 9 s on 8 vCPUs (AMD EPYC).", "RPBE single point of a molecule in our DFT code, with a search for lower electronic states (4 atoms): 6 s on 8 vCPUs (AMD EPYC).", "HSE06-D3(BJ) single point of a molecule in our DFT code, with a search for lower electronic states (4 atoms): 10 s on 8 vCPUs (AMD EPYC).", "ωB97M-V single point of a molecule in our DFT code, with a search for lower electronic states (4 atoms): 29 s on 8 vCPUs (AMD EPYC).", "rev-vdW-DF2 single point in our DFT code, with a search for lower electronic states (72 atoms): 108 s on 16 vCPUs (Intel Xeon).", "RPBE single point in our DFT code, with a search for lower electronic states (72 atoms): 76 s on 16 vCPUs (AMD EPYC).", "HSE06-D3(BJ) single point in our DFT code, with a search for lower electronic states (72 atoms): 22 s on one H100.", "ωB97M-V single point in our DFT code, with a search for lower electronic states (72 atoms): 68 s on one H100.", "r²SCAN+rVV10 single point in our DFT code, with a search for lower electronic states (72 atoms): 238 s on 32 vCPUs (Intel Xeon).", "rev-vdW-DF2 single points on 3 structures in our DFT code, with a search for lower electronic states (76 atoms): 212 s on 16 vCPUs (AMD EPYC).", "RPBE single points on 3 structures in our DFT code, with a search for lower electronic states (76 atoms): 796 s on 16 vCPUs (Intel Xeon).", "HSE06-D3(BJ) single points on 3 structures in our DFT code, with a search for lower electronic states (76 atoms): 70 s on one H100.", "ωB97M-V single points on 3 structures in our DFT code, with a search for lower electronic states (76 atoms): 175 s on one H100.", "r²SCAN+rVV10 single points on 3 structures in our DFT code, with a search for lower electronic states (76 atoms): 1,588 s on 32 vCPUs (Intel Xeon).", "r²SCAN+rVV10 force constants by finite differences in our DFT code, 4 runs (72 to 76 atoms): 507 to 1,842 s each on 16 vCPUs (AMD EPYC, Intel Xeon).", "r²SCAN+rVV10 force constants by finite differences in our DFT code (4 atoms): 36 s on 8 vCPUs (AMD EPYC)."]}